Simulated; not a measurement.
{"property": "local vibrational modes of a defect", "host": "bulk 2H-WSe₂", "formula": "WSe2", "defect": "P on a site of Se paired with a vacancy of W", "symbol": "P_Se–v_W", "charge": "-1", "space_group_of_the_host": "P6_3/mmc", "series": ["Local modes of P on a site of Se paired with another defect, in bulk 2H-WSe₂", "Local modes of P_Se–v_W in bulk 2H-WSe₂, by charge", "Local modes of P_Se–v_W(-1) across hosts"], "method": "Every value is calculated by DFT, and not measured, in the plane-wave PAW program VASP 6.6.1, and is in the meta-GGA r²SCAN unless it's under another method's name. The cell has 72 sites, on the measured lattice (Schutte et al., Journal of Solid State Chemistry, 1987, doi:10.1016/0022-4596(87)90057-0), with one mean-value k-point, a cutoff of 500 eV and the PAW files P_GW, Se_GW and W_sv_GW. Its charge has a uniform background, and its forces no correction for that. Each run began with a rough one in PBEsol, from neutral atoms, whose mismatch in charge can set off a BRMIX warning there. The form and spin that it starts from were the lowest at this charge in HSE06, in a search of many sites, shapes and spins in our DFT code, on an earlier build, in which this charge is stable for some Fermi levels. That leaves out states whose carrier spreads into the host's bands. Such a search misses a lower form in about 4% of cases. r²SCAN relaxed that start, and moved the light atom (P#1) by ±0.02 Å along three axes. The other force constants began as the perfect supercell's in r²SCAN, with guessed springs for new bonds. Those that a local mode needs were then calculated, by further moves along it, until at least 95% of it lay along calculated moves. That analysis is by our own code. To compare methods, the screened hybrid HSE06 and the GGAs PBEsol and RPBE were each set to relax the defect in that cell, and to move it there along the highest of those modes, up to three (only the highest of a degenerate set), allowing for a small change in their shape. All keep that one lattice. Each method's own would change its values. There is no dispersion term, spin–orbit coupling, temperature or zero-point expansion of the lattice.", "lab_check": "For modes of heavier atoms, r²SCAN passed a check against 45 measured lines in semiconductors, with none in an oxide. It found no mode for one. Its harmonic values of the rest were 2.0% off on average and 9% at worst, and its changes between defects in one host were 8% off, with the right sign in 269 of the 270 that were over 3%. HSE06 was about 2% off, and PBEsol and RPBE 3 to 4% too low. Over both H and heavier atoms, 45 isotope shifts were 4.6% off. Most of the measured lines were read in abstracts, reviews and tables, and no mode in a gap of the host's bands was among them.", "known_error": "In 95 defects in oxides, nitrides and other crystals with wide gaps, a cell of about twice this size changed local modes by 0.5% on average and 2.6% at most, but for one that relaxed otherwise. A 2×2×2 k-mesh changed those of about 120 defects by 0.2% on average and 3% at most. Harder PAW files at 950 eV changed 115 defects' modes by 0.5% on average and 7% at most. Moving every atom changed three defects' by at most 0.2%. A mode near a band's edge can count as local in one cell and not in another, and one can be missed if it's weakly localised, above all in a gap, or if it lies mostly on a displaced neighbour. Under 1,000 cm⁻¹ HSE06's values, which come from its forces, are now and then rough. ", "definitions": "A local mode here lies outside the perfect crystal's phonon bands (over 1% above their top, or in a gap and 2.5% clear of them), and has at least 30% of its kinetic energy on the light atoms and their neighbours. The defect's other atoms may have modes of their own, which are given apart, and only where they were calculated and lie over 2% above the bands. The point group is that of the atoms within about 3 Å of the defect, to 0.05 Å. Modes that it makes degenerate are given as one, at their mean, since the cell's shape and its k-points can split them, and can lower the point group too. Wavenumbers are harmonic unless they're called anharmonic, and are for each element's commonest isotope. Whether a mode shows in infrared absorption or Raman scattering isn't calculated. A light atom's force constants and own wavenumbers are with every other atom held, along its three principal axes, and aren't lines of a spectrum. Its quartiles are those of the wavenumbers among which its kinetic energy along that axis is shared once all atoms move. Inside the host's bands these are rough, since they rest mostly on the perfect crystal's force constants, and are no sharp lines. A small v is a vacancy.", "notes": ["In the search another spin lay within about 0.1 eV, so its spin is undecided."], "structure_in_r²SCAN": {"shape": "One P lies 0.68 Å from a 3-fold site of Se, with 1 Se at 2.33 Å and 2 W at 2.42 Å. A 6-fold site of W is empty, 1.93 Å from the P.", "point_group": "Cs", "atoms_Å": {"P#1": "0.000 0.000 0.000", "Se#2": "-0.042 0.025 -2.329", "W#3": "-0.297 2.161 -1.056", "W#4": "-2.019 -0.832 -1.051", "W#5": "3.097 2.084 -1.059", "W#6": "-0.261 -3.731 -1.047"}, "largest_force_left_eV/Å": 0.005}, "electrons_in_r²SCAN": {"net_spin_μB": 2, "moments_in_the_atoms'_spheres_μB": {"W#3": 0.29, "W#4": 0.34, "W#5": 0.32, "W#6": 0.29}, "least_gap_within_one_spin_at_the_k_point_eV": 0.39, "energies_of_other_net_spins_above_it_unrelaxed_eV": {"0 μB, with every electron paired (opposed spins weren't tried, and may lie lower)": 0.19, "4 μB": 0.27}}, "top_of_the_host's_phonon_bands_in_r²SCAN": "313 cm⁻¹, from the force constants of a perfect cell of 120 sites. Those lack the long-range field of the longest longitudinal optical waves, which may lie higher, or in a gap. Without that field a gap among the optical bands can also close, and a mode in it then isn't listed.", "local_modes": [{"r²SCAN_wavenumber_cm⁻¹": 401, "degeneracy": 1, "lies": "28% above the host's phonon bands", "shares_of_its_kinetic_energy": {"P#1": 0.82, "Se#2": 0.09, "W#3": 0.05, "W#4": 0.04}, "moves_for_a_longest_of_1": {"P#1": "0.48 -0.29 0.83", "Se#2": "0.03 -0.02 -0.20", "W#3": "-0.03 0.09 -0.04", "W#4": "-0.08 -0.02 -0.04"}, "changes_of_bonds_with_those_moves": {"P#1–Se#2": 1.04, "P#1–W#4": 0.75, "P#1–W#3": 0.78}, "direction_of_P#1's_move": "34° from the c axis", "by_method_cm⁻¹": {"r²SCAN": 401, "HSE06": 419, "PBEsol": 389, "RPBE": 386}, "methods'_range_as_%_of_their_mean": 8.3}, {"r²SCAN_wavenumber_cm⁻¹": 334, "degeneracy": 1, "lies": "7% above the host's phonon bands", "shares_of_its_kinetic_energy": {"P#1": 0.77, "W#4": 0.09, "W#3": 0.09, "Se#2": 0.03}, "moves_for_a_longest_of_1": {"P#1": "0.50 0.87 0.02", "Se#2": "0.07 0.11 -0.01", "W#3": "0.01 -0.13 0.02", "W#4": "-0.13 -0.06 -0.02"}, "changes_of_bonds_with_those_moves": {"P#1–W#4": 0.85, "P#1–W#3": -0.83}, "direction_of_P#1's_move": "89° from the c axis", "by_method_cm⁻¹": {"r²SCAN": 334, "HSE06": 338, "PBEsol": 309, "RPBE": 315}, "methods'_range_as_%_of_their_mean": 9.2}], "light_atoms_in_r²SCAN": [{"atom": "P#1", "neighbours_Å": {"Se#2": 2.329, "W#4": 2.423, "W#3": 2.423}, "principal_axes": [{"axis": "0.50 -0.31 0.81", "force_constant_eV/Å²": 15.8, "own_wavenumber_cm⁻¹": 372, "quartiles_cm⁻¹": [400, 400, 400]}, {"axis": "0.50 0.87 0.02", "force_constant_eV/Å²": 10.8, "own_wavenumber_cm⁻¹": 308, "quartiles_cm⁻¹": [330, 330, 330]}, {"axis": "0.71 -0.39 -0.58", "force_constant_eV/Å²": 3.69, "own_wavenumber_cm⁻¹": 180, "quartiles_cm⁻¹": [120, 200, 220]}]}], "bonds_by_method_Å": {"P#1–Se#2": {"r²SCAN": 2.329, "HSE06": 2.309, "PBEsol": 2.321, "RPBE": 2.35}}, "host_crystal": {"primitive_cell_Å": ["3.2820 0.0000 0.0000", "-1.6410 2.8423 0.0000", "0.0000 0.0000 12.9600"], "supercell_matrices": {"72 sites": [[-2, 2, 0], [-4, -2, 0], [1, 0, 1]]}}, "run_times": ["r²SCAN relaxation, force constants and local modes, in VASP, in the small cell (71 atoms): 2,264 s on 32 vCPUs (AMD EPYC).", "HSE06 relaxation and displacements, in VASP, in the small cell (71 atoms): 14,050 s on 32 vCPUs (AMD EPYC).", "PBEsol relaxation and displacements, in VASP, in the small cell (71 atoms): 824 s on 32 vCPUs (Intel Xeon).", "RPBE relaxation and displacements, in VASP, in the small cell (71 atoms): 785 s on 32 vCPUs (Intel Xeon).", "r²SCAN single point at another spin, in VASP, in the small cell (71 atoms): 216 s on 16 vCPUs (Intel Xeon).", "r²SCAN single point at another spin, in VASP, in the small cell (71 atoms): 163 s on 32 vCPUs (AMD EPYC)."]}